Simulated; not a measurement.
{"material": "amorphous SiO₂/largely crystalline HfO₂ with an oxide layer of 50% Al and 50% Ce, at 10.9×10¹⁴ cations/cm²", "family": "thinner and thicker dipole layers between amorphous silica and largely crystalline hafnia", "design": {"dopant": "Al", "codopant": "Ce", "share": 50, "cations": 12}, "added_cations_1e14_per_cm2": {"Al": 5.44, "Ce": 5.44}, "method": "Learned potentials made this structure. NEP89 quenched the two films, and PET-MAD relaxed them, and then, with every mass set to 25 u, melted the middle of the stack at 5000 K, held it at 3200 K for 4.5 ps, cooled it to 1400 K in 9 ps and then to 100 K, and relaxed it. r²SCAN at 500 eV (PAW, Γ point, dipole correction) then relaxed it for up to 12 steps, towards 0.12 eV/Å. Atoms tagged 0 stayed where the potentials put them, and those tagged 2 moved as one body. The undoped stacks' and crystalline oxides' values were calculated beforehand in the DFT code, with the same PAW files. A threshold shift is the vacuum step of a blank, which is the same stack with a layer of HfO₂, less this stack's. The blank's layer has as many cations as this one. What HSE06 adds to the blank is taken from a blank with eight. No cell was tested for whether bonds still join the silica to the hafnia.", "check_against_measurements": "At this dose the method failed its check. With La, Al and Y, mean shifts from the blank were 0.37 V off, where predicting no shift gives 0.29, though the three came out in the measured order. From the stack with no layer, which wasn't the check's zero, they were 0.20 V off. The measured values were interpolated or scaled from other doses, and the other elements and quantities are unchecked at this one. Measured with Al alone, in other stacks: +40 mV for each 10¹⁴/cm² (Suarez-Segovia et al., IEEE Electron Device Letters), and +0.12 V for 0.56 nm of its oxide (Zheng et al., IEEE Transactions on Electron Devices, 2022). No measured shift was compared for Ce.", "limits": "There is no silicon channel, gate metal or fixed charge, and the layer was put at the interface by hand. The potentials have no explicit long-range electrostatics. PET-MAD's energies favour large dipoles more than r²SCAN's do, so it probably exaggerates differences between layers. The slab's free faces can set its gap. The melt's height is fixed by an assumed volume for each oxide, which the added thickness mostly repeats.", "note": "This is one small glass. Its step scatters from glass to glass by 0.6 to 1.2 V, depending on the layer, so only the mean of many is a prediction. A state's shares are as the DFT code divides it among the atoms, and another division would give other shares.", "zero_of_the_shifts": "The blank only adds HfO₂ to HfO₂, which should shift nothing, yet its vacuum step lies 0.41 ± 0.05 V from that of the stack with no layer, for an unknown cause. So the zero of these shifts is unsure by about that much, and those from the blank were mostly more negative than the measured ones.", "threshold_shift_of_all_cells_V": {"mean": -0.475, "standard_error": 0.065, "cells": 122, "mean_from_the_stack_with_no_layer": -0.058}, "r2SCAN": {"vacuum_step_hafnia_less_silica_eV": -1.643, "slab_gap_eV": 0.966, "highest_filled_state_shares": {"O": 0.95, "Si": 0.03, "Hf": 0.0, "Ce": 0.01, "Al": 0.01}, "lowest_empty_state_shares": {"O": 0.04, "Si": 0.0, "Hf": 0.0, "Ce": 0.96, "Al": 0.0}, "threshold_shift_V": -0.112, "largest_force_left_eV_per_angstrom": 0.11, "dopants": {"Al": {"effective_coordination_number": 4.55, "oxygen_bond_angstrom": 1.823, "share_of_its_oxygens_on_Si": 0.25, "share_of_its_oxygens_on_Hf": 0.62}, "Ce": {"effective_coordination_number": 5.35, "oxygen_bond_angstrom": 2.272, "share_of_its_oxygens_on_Si": 0.35, "share_of_its_oxygens_on_Hf": 0.54}}, "Si_O_Si_bridges": 42, "oxygens_on_one_Si": 12, "O_O_bonds": 0}, "structure_from_the_learned_potentials": {"cell_angstrom": [10.5, 10.5, 30.0], "elements": "O Si O Si O O O O O O Si O Si O O O O Si O Si O O O Si O O Si O O O O Si Si Si O O Si O Si O O O O O O O Si Si Si O Si O Si Si O Si O O O O Si O Si Si O O O O O O Si O O Hf O O Hf Hf Hf Hf O Hf O O Hf O Hf Hf Hf Hf O Hf O O O Hf O O Hf Hf O O O O O O O O O O O Hf Hf O O O O O Hf O Hf Hf O Hf Hf O O O Hf O O O O O O O Hf O O O O O O O O O O Ce O O O O Ce O Ce Ce O O O Ce O Ce O O O Al Al O O Al O O O O Al Al Al", "tags": "011100111010010010100100011001100000111000110001110100000111101111111011211212222112122221111221122112222122121211212221211211122221121111121211111111111111111111111111111111111", "positions_angstrom": [[3.092, 1.121, 7.553], [0.748, 9.206, 11.282], [5.296, 5.39, 9.856], [6.122, 9.029, 10.825], [2.183, 6.984, 5.761], [3.866, 6.94, 7.802], [3.716, 1.023, 10.81], [0.054, 8.454, 10.008], [4.055, 1.832, 13.239], [9.058, 6.115, 8.471], [3.299, 10.017, 10.413], [5.565, 9.463, 7.394], [1.804, 0.98, 8.518], [10.301, 6.216, 10.796], [3.583, 2.873, 5.739], [0.832, 9.074, 6.4], [10.145, 3.944, 9.898], [8.568, 6.41, 6.96], [2.272, 10.058, 9.167], [7.041, 9.083, 7.956], [3.903, 4.361, 8.036], [0.137, 9.272, 15.281], [1.005, 6.893, 8.073], [4.42, 4.039, 6.521], [9.868, 6.897, 6.071], [6.169, 7.619, 11.603], [7.12, 0.038, 13.313], [9.535, 0.22, 5.392], [8.294, 2.97, 8.021], [1.335, 1.919, 9.739], [4.656, 9.196, 10.184], [8.001, 0.454, 5.925], [0.483, 0.132, 6.127], [3.167, 1.306, 5.948], [6.786, 10.088, 5.187], [8.024, 4.979, 6.338], [2.862, 5.175, 11.502], [6.342, 5.126, 12.276], [6.152, 4.342, 10.819], [7.524, 7.674, 7.202], [7.779, 2.079, 5.746], [0.487, 0.898, 7.573], [7.126, 8.962, 9.556], [8.191, 10.104, 16.36], [7.997, 10.326, 7.454], [5.934, 3.531, 6.728], [3.774, 6.914, 6.158], [8.781, 3.206, 9.537], [4.129, 2.3, 11.718], [2.762, 8.526, 14.495], [7.532, 3.424, 6.67], [3.927, 6.108, 12.274], [3.947, 5.738, 8.909], [5.308, 9.598, 5.797], [4.627, 8.132, 5.446], [0.841, 7.464, 6.549], [4.285, 0.281, 5.38], [7.88, 1.496, 13.462], [6.458, 10.226, 11.861], [0.233, 0.232, 11.4], [0.097, 1.782, 10.852], [4.343, 5.45, 5.694], [10.361, 6.866, 9.345], [5.466, 6.501, 12.534], [7.606, 4.077, 10.251], [1.509, 5.184, 12.367], [9.08, 1.741, 10.194], [2.747, 5.815, 9.997], [0.208, 2.819, 12.107], [1.712, 0.873, 5.315], [1.411, 9.316, 14.202], [3.748, 0.764, 16.046], [3.662, 3.021, 22.807], [1.6, 6.925, 17.151], [5.486, 2.046, 17.707], [8.863, 8.267, 24.761], [9.785, 9.791, 17.639], [10.16, 3.016, 24.389], [2.248, 8.268, 23.288], [4.912, 3.016, 24.391], [6.383, 10.016, 22.999], [6.429, 0.648, 16.39], [2.368, 4.642, 21.187], [8.912, 6.516, 22.803], [6.422, 8.33, 18.931], [8.862, 1.269, 24.761], [10.159, 6.516, 24.389], [10.161, 10.015, 24.39], [7.496, 1.266, 23.286], [1.258, 4.436, 19.357], [7.871, 2.135, 16.129], [9.099, 9.793, 20.708], [0.573, 6.476, 15.326], [8.912, 10.015, 22.804], [3.614, 8.269, 24.764], [5.936, 3.072, 19.397], [5.169, 7.024, 19.702], [3.613, 4.773, 24.765], [2.247, 4.77, 23.29], [3.621, 6.412, 20.598], [7.882, 6.353, 14.782], [0.804, 4.767, 24.811], [3.613, 1.27, 24.764], [8.863, 4.768, 24.762], [1.134, 6.518, 23.0], [4.694, 4.342, 20.406], [8.913, 3.017, 22.803], [6.056, 8.266, 24.809], [0.089, 0.065, 19.454], [6.385, 3.016, 23.0], [7.973, 3.052, 18.944], [4.911, 10.016, 24.39], [9.423, 3.117, 17.337], [7.604, 8.264, 21.137], [6.055, 1.266, 24.812], [9.922, 3.215, 15.211], [1.134, 3.017, 23.002], [1.134, 10.018, 23.001], [7.498, 4.766, 23.286], [8.196, 1.271, 21.128], [2.246, 1.268, 23.29], [8.875, 6.583, 20.675], [0.534, 4.577, 17.46], [7.496, 8.267, 23.286], [3.812, 10.256, 20.685], [10.144, 4.959, 20.439], [2.289, 6.18, 18.971], [3.662, 10.018, 22.806], [4.91, 6.516, 24.389], [6.383, 6.516, 22.999], [3.663, 6.519, 22.805], [7.698, 4.658, 21.173], [2.568, 2.897, 19.182], [0.805, 8.267, 24.813], [5.714, 3.932, 15.14], [2.273, 1.356, 21.174], [8.982, 3.133, 20.708], [4.788, 1.757, 20.528], [10.136, 8.085, 20.733], [0.805, 1.266, 24.813], [6.187, 7.178, 17.074], [6.055, 4.765, 24.811], [5.478, 9.682, 20.027], [2.943, 8.318, 21.082], [8.227, 4.705, 16.745], [5.526, 7.044, 14.031], [10.299, 1.205, 16.935], [4.547, 7.772, 15.695], [2.804, 0.186, 18.901], [2.539, 3.068, 15.145], [1.598, 0.445, 14.094], [2.914, 8.503, 17.161], [4.275, 3.775, 16.555], [6.038, 10.468, 14.544], [9.315, 7.438, 14.046], [1.054, 4.559, 14.565], [8.355, 9.497, 13.597], [5.366, 9.633, 17.394], [3.247, 5.846, 16.165], [7.791, 4.12, 14.546], [2.386, 9.178, 11.448], [9.569, 0.906, 14.79], [8.205, 9.537, 18.896], [5.566, 2.873, 11.18], [0.538, 8.644, 12.87], [3.509, 3.032, 20.896], [7.075, 5.725, 17.625], [3.216, 3.607, 11.404], [5.733, 4.608, 17.998], [10.404, 4.619, 11.571], [7.846, 6.626, 18.945], [9.571, 5.07, 13.227], [0.052, 2.639, 19.37], [0.082, 7.999, 17.728], [3.604, 10.166, 17.428], [3.016, 1.416, 14.574], [1.463, 1.34, 19.506]]}, "structure_after_r2SCAN": {"cell_angstrom": [10.5, 10.5, 30.0], "elements": "O Si O Si O O O O O O Si O Si O O O O Si O Si O O O Si O O Si O O O O Si Si Si O O Si O Si O O O O O O O Si Si Si O Si O Si Si O Si O O O O Si O Si Si O O O O O O Si O O Hf O O Hf Hf Hf Hf O Hf O O Hf O Hf Hf Hf Hf O Hf O O O Hf O O Hf Hf O O O O O O O O O O O Hf Hf O O O O O Hf O Hf Hf O Hf Hf O O O Hf O O O O O O O Hf O O O O O O O O O O Ce O O O O Ce O Ce Ce O O O Ce O Ce O O O Al Al O O Al O O O O Al Al Al", "tags": "011100111010010010100100011001100000111000110001110100000111101111111011211212222112122221111221122112222122121211212221211211122221121111121211111111111111111111111111111111111", "positions_angstrom": [[3.092, 1.121, 7.553], [0.635, 9.127, 11.189], [5.295, 5.328, 9.842], [5.977, 8.875, 10.692], [2.183, 6.984, 5.761], [3.866, 6.94, 7.802], [3.759, 0.9, 10.56], [-0.08, 8.432, 9.909], [3.89, 1.615, 13.024], [9.058, 6.115, 8.471], [3.226, 9.892, 10.27], [5.565, 9.463, 7.394], [1.804, 0.98, 8.518], [10.379, 6.173, 10.751], [3.583, 2.873, 5.739], [0.832, 9.074, 6.4], [10.153, 3.888, 9.838], [8.568, 6.41, 6.96], [2.185, 9.976, 9.048], [7.041, 9.083, 7.956], [3.903, 4.361, 8.036], [-0.002, 8.92, 15.116], [1.005, 6.893, 8.073], [4.42, 4.039, 6.521], [9.868, 6.897, 6.071], [6.117, 7.437, 11.397], [6.966, -0.089, 13.08], [9.535, 0.22, 5.392], [8.294, 2.97, 8.021], [1.316, 1.818, 9.802], [4.504, 8.941, 10.051], [8.001, 0.454, 5.925], [0.483, 0.132, 6.127], [3.167, 1.306, 5.948], [6.786, 10.088, 5.187], [8.024, 4.979, 6.338], [2.85, 5.061, 11.472], [6.321, 5.012, 12.246], [6.13, 4.25, 10.768], [7.524, 7.674, 7.202], [7.779, 2.079, 5.746], [0.487, 0.898, 7.573], [7.094, 8.925, 9.538], [8.013, 9.707, 16.007], [7.997, 10.326, 7.454], [5.934, 3.531, 6.728], [3.774, 6.914, 6.158], [8.774, 3.16, 9.525], [4.077, 2.162, 11.536], [2.617, 8.195, 14.246], [7.532, 3.424, 6.67], [3.923, 5.921, 12.341], [3.947, 5.738, 8.909], [5.308, 9.598, 5.797], [4.627, 8.132, 5.446], [0.841, 7.464, 6.549], [4.285, 0.281, 5.38], [7.763, 1.356, 13.165], [6.188, 10.107, 11.702], [0.08, 0.13, 11.423], [0.045, 1.673, 10.856], [4.343, 5.45, 5.694], [10.347, 6.843, 9.303], [5.462, 6.408, 12.446], [7.612, 4.021, 10.264], [1.498, 5.024, 12.335], [9.048, 1.694, 10.176], [2.77, 5.813, 10.02], [0.183, 2.715, 12.094], [1.712, 0.873, 5.315], [1.26, 8.992, 14.038], [3.557, 0.437, 15.798], [3.255, 2.504, 22.4], [1.303, 6.549, 16.894], [5.324, 1.64, 17.473], [8.456, 7.751, 24.354], [9.557, 9.36, 17.26], [9.752, 2.499, 23.982], [1.841, 7.752, 22.882], [4.504, 2.5, 23.984], [5.976, 9.5, 22.592], [6.268, 0.244, 16.19], [1.977, 4.116, 20.8], [8.505, 5.999, 22.397], [6.141, 7.864, 18.613], [8.455, 0.753, 24.354], [9.752, 5.999, 23.982], [9.754, 9.499, 23.983], [7.09, 0.75, 22.879], [0.944, 3.974, 18.995], [7.679, 1.738, 15.826], [8.766, 9.356, 20.305], [0.345, 6.183, 15.051], [8.504, 9.499, 22.397], [3.207, 7.753, 24.358], [5.738, 2.719, 19.301], [4.867, 6.566, 19.375], [3.206, 4.256, 24.358], [1.84, 4.253, 22.883], [3.321, 5.917, 20.236], [7.763, 6.03, 14.603], [0.397, 4.25, 24.405], [3.206, 0.753, 24.357], [8.456, 4.252, 24.355], [0.727, 6.002, 22.594], [4.324, 3.92, 20.124], [8.506, 2.5, 22.396], [5.649, 7.749, 24.402], [-0.214, -0.374, 19.101], [5.978, 2.499, 22.594], [7.756, 2.538, 18.552], [4.504, 9.499, 23.984], [9.158, 2.666, 17.018], [7.266, 7.787, 20.712], [5.648, 0.75, 24.405], [9.691, 2.848, 14.892], [0.727, 2.5, 22.595], [0.727, 9.502, 22.594], [7.091, 4.25, 22.879], [7.827, 0.772, 20.713], [1.839, 0.751, 22.883], [8.628, 6.163, 20.297], [0.277, 4.158, 17.072], [7.09, 7.75, 22.879], [3.45, 9.745, 20.296], [9.775, 4.467, 20.064], [2.004, 5.696, 18.635], [3.255, 9.501, 22.399], [4.503, 5.999, 23.983], [5.976, 6.0, 22.592], [3.256, 6.003, 22.398], [7.192, 3.937, 20.685], [2.294, 2.455, 18.758], [0.398, 7.75, 24.406], [5.515, 3.736, 14.974], [1.937, 0.884, 20.757], [8.708, 2.603, 20.321], [4.491, 1.328, 20.188], [9.835, 7.647, 20.404], [0.398, 0.749, 24.406], [5.896, 6.673, 16.783], [5.648, 4.249, 24.404], [5.125, 9.23, 19.63], [2.591, 7.832, 20.673], [7.98, 4.28, 16.437], [5.599, 7.138, 13.851], [10.113, 0.806, 16.605], [4.254, 7.185, 15.448], [2.502, -0.266, 18.496], [2.343, 2.69, 14.966], [1.442, 0.117, 13.919], [2.644, 8.07, 16.873], [4.071, 3.257, 16.413], [5.9, 10.415, 14.303], [9.127, 7.088, 13.728], [0.876, 4.207, 14.452], [8.196, 9.346, 13.309], [5.12, 9.14, 17.003], [2.899, 5.371, 15.868], [7.557, 3.787, 14.281], [2.271, 9.168, 11.362], [9.449, 0.599, 14.444], [7.914, 9.09, 18.495], [5.543, 2.776, 11.119], [0.39, 8.424, 12.696], [3.163, 2.538, 20.507], [6.814, 5.254, 17.32], [3.191, 3.499, 11.246], [5.498, 4.163, 17.809], [10.413, 4.544, 11.479], [7.593, 6.17, 18.601], [9.431, 4.899, 13.007], [-0.2, 2.176, 19.001], [-0.242, 7.533, 17.491], [3.396, 9.727, 17.071], [2.862, 1.094, 14.322], [1.173, 0.88, 19.082]]}, "run_times": ["melt and quench of 2 cells with the learned potential PET-MAD, 64 runs (177 atoms): 2,208 to 4,843 s each on 4 vCPUs (AMD EPYC, Intel Xeon).", "r²SCAN relaxation, 127 runs (177 atoms): 506 to 12,526 s each on 16 vCPUs (AMD EPYC, Intel Xeon).", "HSE06 single point, 4 runs (177 atoms): 598 to 713 s each on 16 vCPUs (AMD EPYC).", "r²SCAN relaxation, with no result as it passed its time limit: 21,604 s on 16 vCPUs (AMD EPYC)."]}